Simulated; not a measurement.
{"formula": "Sr2PtZn", "space_group": "Amm2", "property": "electric field gradients and quadrupole couplings", "method": {"name": "r²SCAN", "program": "dft", "known_error": "These runs use's own PAW data, which differ from the ground state's."}, "notes": ["The gradients are for atoms at rest. Vzz is the tensor's principal value of largest size. A coupling is the size of eQVzz/h, for the isotope's tabulated quadrupole moment Q (Stone, IAEA, INDC(NDS)-0833, 2021). A site's number counts its element's sites in the structure's order.", "Spin–orbit coupling is left out, which can move the gradients at and beside Pt. In our tests it moved some heavy elements' by next to nothing, and Bi's in Bi₂Se₃ by over half.", "We haven't compared a gradient at Pt with measurement, so the known error doesn't cover it."], "caution": "Some of these results are doubtful; see the notes after them.", "values": {"sites": {"Sr1": {"Vzz_1e21_V_per_m2": 2.56, "asymmetry": 0.31, "isotope": "87Sr", "quadrupole_coupling_size_MHz": 18.9, "highest_NQR_line_MHz": 3.12}, "Sr2": {"Vzz_1e21_V_per_m2": -3.9, "asymmetry": 0.88, "isotope": "87Sr", "quadrupole_coupling_size_MHz": 28.7, "highest_NQR_line_MHz": 4.48}, "Pt": {"Vzz_1e21_V_per_m2": 14.9, "asymmetry": 0.64, "Vzz_axis": "along b"}, "Zn": {"Vzz_1e21_V_per_m2": 5.66, "asymmetry": 0.99, "isotope": "67Zn", "quadrupole_coupling_size_MHz": 16.7, "highest_NQR_line_MHz": 4.43}}}, "structure": {"cell": {"a": 4.434, "b": 4.518, "c": 11.404}, "sites": [["Sr", "2a", 0, 0, 0], ["Sr", "2b", 0.5, 0, 0.2827], ["Pt", "2a", 0, 0, 0.6998], ["Zn", "2b", 0.5, 0, 0.5875]], "relaxed_in": "r²SCAN", "starting_structure": "a calculated one from the Alexandria database"}, "ground_state": {"method": "r²SCAN", "program": "dft", "energy_above_hull_meV_per_atom": 6, "magnetic_order": "none"}, "notes_on_the_results": {"notes": ["By Löwdin's projections in the DFT code, Pt's d orbitals hold 9.27 electrons, and dxy + dx²−y² − (dxz + dyz)/2 − dz² is −0.02, with z along the axis of Vzz. These counts move charge from anions to cations, so they compare only between sites with like neighbours, and to about 0.03 electron. A positive imbalance makes Vzz more positive, but uneven p orbitals, which aren't counted, often outweigh it.", "The gradient at Pt is what is left of large parts that cancel.", "At Sr1, Sr2 and Zn, a coarser mesh of k-points may change the gradient by up to a quarter, or by 0.04 × 10²¹ V/m² where it is small.", "Where the asymmetry is near 1, Vzz's sign and axis say little.", "The remaining notes are on the crystal's structure and ground state.", "The crystal lies 6 meV per atom above another structure of this formula, one built by analogy with a form of Sr₂PtCu, in space group P2_1/m."]}, "run_times": {"this_property": ["r²SCAN single point with electric field gradients (4 atoms, 9,000 k-points): 2.9 min on 4 vCPUs (Intel Xeon).", "r²SCAN single point with electric field gradients on a coarser k-mesh as a check (4 atoms, 3,600 k-points): 75 s on 4 vCPUs (Intel Xeon).", "r²SCAN single point (4 atoms, 1,944 k-points): 1.8 min on 4 vCPUs (Intel Xeon).", "Together these used 24 vCPU-minutes."]}}